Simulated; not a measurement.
{"formula": "In6S7", "space_group": "P2_1/m", "property": "core-level binding energy in X-ray photoemission", "of": {"line": "In 3d5/2"}, "method": {"name": "HSE06 without the valence electrons' spin–orbit coupling, with a core electron taken out of one atom in a supercell of 78 atoms, and the valence electrons relaxed (ΔSCF)", "program": "dft", "known_error": "In our tests without moments, this calculation in HSE06 put 15 measured lines of elements past Ti too low by 0.4 to 2.8 eV, so only differences between one element's crystals should be set against measurements."}, "notes": ["The hole leaves the supercell charged. The DFT code adds 0.17 eV for its periodic images, with the electrons' permittivity of 8.6 to 9.1 that it gives in r²SCAN.", "Counted from the valence band's top, an energy tells as much of that top as of the atom's charge, and a spectrum that is counted from the Fermi level would lie higher.", "The sites of In are numbered as the structure lists them, and a value without a site is the mean over its atoms.", "The energies are the calculation's own, with no measured line to set their scale. In the supercell, the DFT code's search for a lower state of the electrons was off. Satellites, vibrations and surfaces are left out."], "caution": "The crystal's structure or ground state is in some doubt; see the notes after the results.", "structure": {"cell": {"a": 9.168, "b": 3.906, "c": 17.39, "beta": 101.98}, "sites": [["In", "2e", 0.0239, 0.25, 0.1035], ["In", "2e", 0.0711, 0.25, 0.6238], ["In", "2e", 0.327, 0.25, 0.9689], ["In", "2e", 0.4719, 0.25, 0.7768], ["In", "2e", 0.6442, 0.25, 0.4531], ["In", "2e", 0.8172, 0.25, 0.6875], ["S", "2e", 0.1163, 0.25, 0.8485], ["S", "2e", 0.1671, 0.25, 0.4971], ["S", "2e", 0.2381, 0.25, 0.2286], ["S", "2e", 0.537, 0.25, 0.0894], ["S", "2e", 0.5583, 0.25, 0.5898], ["S", "2e", 0.7511, 0.25, 0.324], ["S", "2e", 0.8313, 0.25, 0.9675]], "relaxed_in": "r²SCAN", "starting_structure": "a measured one from the Crystallography Open Database"}, "values": {"binding_energy_from_the_valence_band_top_eV": 441.92, "binding_energy_from_the_valence_band_top_by_site_eV": {"In1": 442.1, "In2": 441.79, "In3": 442.0, "In4": 441.71, "In5": 441.99, "In6": 441.94}, "counted_from": "the valence band's top"}, "ground_state": {"method": "r²SCAN", "program": "dft", "energy_above_hull_meV_per_atom": 23, "magnetic_order": "none"}, "notes_on_the_results": {"notes": ["The same calculation in plain r²SCAN gives a mean of 444.47 eV. Part of that difference is the core's own, and alike in all of the element's crystals.", "The energies include +0.31 eV, by which a finer search of the k-points moves their zero in the ground state's own functional.", "The remaining notes are on the crystal's structure and ground state.", "In r²SCAN, a gap as narrow as this crystal's is often half the real one, or less."]}, "run_times": {"this_property": ["HSE06 single point (26 atoms, 12 k-points): 35 s on 16 vCPUs (AMD EPYC).", "r²SCAN DFPT permittivity and Born charges with their ground state (26 atoms, 60 k-points, further k-points of its own for the field's response): 3.7 min on 16 vCPUs (AMD EPYC).", "pydefect, image-charge correction: 3 s on 4 vCPUs (AMD EPYC).", "HSE06 ΔSCF core-level binding energy from a ground state and a spin-polarised core-hole run, 6 runs (78 atoms, 4 k-points): 33 to 40 min each on 32 vCPUs (Intel Xeon), summing to 3.6 h.", "r²SCAN single point (26 atoms, 12 k-points): 14 s on 4 vCPUs (AMD EPYC).", "r²SCAN ΔSCF core-level binding energy from a ground state and a spin-polarised core-hole run, 6 runs (78 atoms, 4 k-points): 1.9 to 2.7 min each on 16 vCPUs (AMD EPYC), summing to 14 min.", "Together these used 121 vCPU-hours."]}}